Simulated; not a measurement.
{"material": "amorphous Si₀.₉Sc₀.₁O₁.₉₅ on monolayer WS₂", "family": "amorphous insulators on monolayer channels", "design": {"channel": "WS2", "host": "Si", "guest": "Sc", "share": 0.1, "nitrogen": 0}, "what": "one periodic stack of amorphous Si₀.₉Sc₀.₁O₁.₉₅ and monolayer WS₂, with two interfaces", "formula": "Sc4W12H8O88S24Si39", "method": "A stack is periodic, with one perfect trigonal prismatic sheet of 12 formula units between the two faces of a film of the insulator. The film was melted and quenched alone by the learned potential PET-MAD, with every mass set to 25 u, and four hydrogens on each face, which extra anions balance (two H₂O in an oxide). Restraints kept it within 21 Å, the anions apart, and each hydrogen on an anion near its face. That potential, with D3's dispersion, laid the sheet on the film and set the stack's height. Then r²SCAN+rVV10 relaxed its atoms for up to about eight steps at Γ, and r²SCAN at one other k-point lined up the sheet and the film's middle by the potentials at their atoms. The insulator's edges are medians over 6 cells of the glass alone, which PET-MAD quenched and r²SCAN relaxed. They are from PBE0 with 1/ε∞ of exact exchange, in one snapshot of PET-MAD's zero-point and 300 K vibrations. The sheet is cut from the 2H crystal, as r²SCAN+rVV10 relaxes that. Its edges are the free sheet's in HSE06, each moved as spin–orbit coupling moves r²SCAN's. The code is our DFT code, but for the crystal, the spin–orbit shifts and the glass's ε∞, which are VASP's. VASP is version 6.6.1, in our patched build r9 for the channel, and its unpatched build for the permittivity. Stacks and cells of the glass are tested by their structures, with limits of our own, and those that fail are left out of the means. A stack fails if its film flew apart in the melt, if its film is polarised, if it holds a molecule of N₂, or if it partly crystallised. A cell of the glass fails for either of the last two reasons, and also counts as partly crystallised if neighbouring cations' bond-order vectors q₆ overlap by over 0.5 on average. One with a bond between two anions is also run in r²SCAN on 2×2×2 k-points, and fails unless it has a gap of at least 0.5 eV there. Any that fail several tests are counted under only one. The method's own check against measurements was made without these tests. A film counts as polarised if its ions' formal charges, such as −2 for O, add up to a dipole of over 15 e Å, or if its potential varies by over 1 eV with depth. That potential is r²SCAN's at the atoms, less the bulk glass's, averaged over each of six layers 3 Å deep, and without the part that the two surfaces share in the median of this design's films. In 3 of the 6 cells of the glass that count, the conduction edge passes over a different number of empty levels in the snapshot than at rest, so its shift with the vibrations is partly a change of level.", "check_against_measurements": {"summary": "This method failed its check, against 20 barriers for holes by photoemission on MoS₂ and WS₂ of one or more layers. A change of insulator was 1.31 eV off (root mean square), where 0.5 was allowed and predicting no change gives 1.28. The values were 1.0 eV off, and the worst, one each of TiO₂ and ZnO, 2.5 eV. Three changes of channel on silica were 0.95 eV off, against 0.57. Six conduction edges by internal photoemission were from 0.4 eV too low to 1.4 eV too high. These figures are from before hydrogen was tethered to the anions in the melt. The channel's gap, which the barrier for electrons subtracts, is unchecked, as are the density, the permittivity and the bonds.", "properties": {}}, "caveats": ["A stack has a gap if r²SCAN gives it over 0.3 eV at its one k-point. The others are averaged in, and the mean is unsound if they are the majority.", "By our own rule, a cell is partly crystallised if its cations' strongest Bragg peak is over half a perfect crystal's. Glassy ones have 0.15 to 0.4 of it, and some lie between.", "The hybrid's gaps of these glasses can miss those of real films by about 2 eV either way. Silica's is 9.9 eV against a measured 8.9 (Afanas'ev and Stesmans, 2000).", "The quick quench leaves defects in some films, such as molecules of water, or silicon with under four anions."], "caution": "Some of these results are doubtful; see the notes after them.", "against_photoemission": "This very pair wasn't compared. In the check's SiO₂ on monolayer WS₂, the barrier for holes is 0.97 eV above one group's measured value. In the check's SiO₂ on multilayer WS₂, the insulator's conduction edge over the channel's valence edge is 0.59 eV above one group's measured value, and the barrier for holes is 0.85 eV above one group's measured value. This design may miss by another amount.", "this_stack": {"electron_barrier_ev": 3.161, "hole_barrier_ev": 3.879, "r2scan_gap_at_one_k_point_ev": 2.366}, "mean_of_all_stacks": {"electron_barrier_ev": 2.658, "hole_barrier_ev": 4.379, "percent_with_a_gap": 100.0}, "stacks_in_the_mean": "7 of 16", "partly_crystallised": false, "strongest_bragg_peak_of_the_cations": 0.183, "closest_pair_across_without_hydrogen": {"atoms": "S–O", "angstrom": 2.94}, "hydrogens_on_no_anion": 0, "oxygens_with_two_or_more_hydrogens": 0, "silicons_with_under_four_anions": 0, "quench_ps": 13.8, "structure_from_learned_potential": {"lattice_angstrom": [[10.97, 0.0, 0.0], [-5.485, 9.5, 0.0], [0.0, 0.0, 27.87]], "sites_fractional": [["W", 0.1739, 0.6879, 0.0559], ["S", 0.8396, 0.3548, 0.0], ["S", 0.8405, 0.3551, 0.1116], ["W", 0.3403, 0.0205, 0.0564], ["S", 0.0074, 0.6876, 0.9996], ["S", 0.0069, 0.6889, 0.1117], ["W", 0.1746, 0.1881, 0.0557], ["S", 0.8403, 0.8538, 0.9992], ["S", 0.8413, 0.857, 0.1102], ["W", 0.3406, 0.5212, 0.056], ["S", 0.0086, 0.1887, 0.9993], ["S", 0.0065, 0.1871, 0.1111], ["W", 0.5067, 0.854, 0.056], ["S", 0.1744, 0.5217, 0.9997], ["S", 0.1734, 0.5213, 0.1119], ["W", 0.5071, 0.3546, 0.0563], ["S", 0.1751, 0.0215, 0.9997], ["S", 0.1731, 0.021, 0.1116], ["W", 0.6733, 0.688, 0.056], ["S", 0.3417, 0.3549, 0.9999], ["S", 0.3404, 0.3545, 0.1123], ["W", 0.8405, 0.022, 0.0547], ["S", 0.5071, 0.6875, 0.9998], ["S", 0.5077, 0.6881, 0.1122], ["W", 0.6731, 0.1872, 0.0561], ["S", 0.3407, 0.8548, 0.0002], ["S", 0.3399, 0.8537, 0.1123], ["W", 0.8406, 0.5222, 0.056], ["S", 0.5057, 0.1866, 0.0009], ["S", 0.5077, 0.1883, 0.1124], ["W", 0.0079, 0.8548, 0.0553], ["S", 0.6735, 0.5221, 0.0005], ["S", 0.6742, 0.5218, 0.1119], ["W", 0.0077, 0.3548, 0.0556], ["S", 0.6724, 0.0211, 0.9996], ["S", 0.675, 0.0213, 0.1115], ["O", 0.3568, 0.6647, 0.2509], ["O", 0.7104, 0.0563, 0.3751], ["O", 0.9789, 0.0858, 0.6069], ["Si", 0.3479, 0.1952, 0.8023], ["O", 0.3474, 0.5154, 0.318], ["Si", 0.6417, 0.178, 0.5954], ["O", 0.616, 0.7822, 0.8103], ["O", 0.8058, 0.9822, 0.7756], ["O", 0.1293, 0.4683, 0.4718], ["Si", 0.677, 0.6738, 0.2385], ["O", 0.5322, 0.5341, 0.2237], ["Si", 0.9838, 0.8176, 0.5746], ["O", 0.5603, 0.8907, 0.7307], ["O", 0.9066, 0.024, 0.4245], ["O", 0.4533, 0.3098, 0.8414], ["O", 0.6606, 0.7219, 0.4185], ["O", 0.8799, 0.417, 0.6915], ["O", 0.2903, 0.2644, 0.7637], ["O", 0.2177, 0.2403, 0.5594], ["Si", 0.7598, 0.8128, 0.778], ["O", 0.2296, 0.7551, 0.8974], ["Si", 0.5701, 0.9787, 0.5092], ["O", 0.0984, 0.8379, 0.6156], ["O", 0.5867, 0.0217, 0.8125], ["Si", 0.2955, 0.5362, 0.4644], ["O", 0.3971, 0.6029, 0.8762], ["O", 0.9823, 0.9226, 0.6798], ["O", 0.6382, 0.8813, 0.5018], ["O", 0.9242, 0.5835, 0.3095], ["O", 0.2145, 0.8703, 0.3307], ["O", 0.6941, 0.7513, 0.7253], ["Si", 0.7207, 0.6185, 0.4257], ["O", 0.6991, 0.1673, 0.6478], ["O", 0.2336, 0.9594, 0.7012], ["O", 0.1462, 0.0416, 0.2892], ["Si", 0.5579, 0.3049, 0.448], ["O", 0.8844, 0.5472, 0.7707], ["O", 0.7171, 0.3478, 0.5804], ["Si", 0.9014, 0.5652, 0.7127], ["O", 0.9327, 0.0894, 0.2881], ["Si", 0.15, 0.6786, 0.8476], ["O", 0.2249, 0.7635, 0.7997], ["Si", 0.6125, 0.1691, 0.7887], ["O", 0.88, 0.3253, 0.3219], ["Si", 0.9874, 0.429, 0.4429], ["O", 0.3831, 0.7742, 0.3418], ["O", 0.6205, 0.3492, 0.9134], ["Si", 0.2738, 0.4068, 0.3654], ["O", 0.4909, 0.705, 0.6605], ["O", 0.7088, 0.1945, 0.7424], ["O", 0.7275, 0.6537, 0.2905], ["O", 0.3914, 0.1935, 0.4397], ["O", 0.1269, 0.734, 0.4882], ["O", 0.3301, 0.5144, 0.4099], ["Sc", 0.341, 0.4546, 0.2445], ["Si", 0.0661, 0.1075, 0.2585], ["O", 0.3512, 0.4723, 0.5045], ["O", 0.3989, 0.9187, 0.5127], ["Si", 0.2627, 0.1831, 0.4094], ["O", 0.7591, 0.5768, 0.3747], ["O", 0.3359, 0.4936, 0.5992], ["O", 0.6028, 0.3156, 0.6909], ["Si", 0.3034, 0.6398, 0.3079], ["O", 0.3389, 0.3039, 0.3679], ["O", 0.534, 0.4915, 0.6491], ["O", 0.293, 0.8534, 0.4198], ["Si", 0.7261, 0.2745, 0.6916], ["O", 0.0085, 0.0098, 0.2093], ["Si", 0.0586, 0.1088, 0.5553], ["O", 0.2087, 0.3319, 0.8618], ["Si", 0.5628, 0.3065, 0.556], ["Si", 0.6166, 0.374, 0.8566], ["O", 0.635, 0.8002, 0.243], ["O", 0.4722, 0.0426, 0.3649], ["O", 0.357, 0.701, 0.4715], ["O", 0.9811, 0.1466, 0.5129], ["O", 0.9537, 0.8254, 0.339], ["Si", 0.6099, 0.4663, 0.6939], ["O", 0.6503, 0.2708, 0.4096], ["Si", 0.3638, 0.4276, 0.7475], ["Si", 0.9811, 0.4866, 0.3335], ["O", 0.8681, 0.7696, 0.7983], ["Si", 0.1174, 0.9433, 0.3355], ["O", 0.0558, 0.9618, 0.5421], ["O", 0.6003, 0.4674, 0.4469], ["O", 0.7735, 0.583, 0.6927], ["O", 0.8023, 0.7152, 0.2001], ["O", 0.1853, 0.2677, 0.243], ["O", 0.7463, 0.9337, 0.6584], ["Si", 0.6355, 0.9272, 0.7838], ["O", 0.6826, 0.2912, 0.8278], ["O", 0.494, 0.4037, 0.5583], ["O", 0.6524, 0.0781, 0.5552], ["O", 0.0097, 0.5095, 0.3919], ["O", 0.5808, 0.2683, 0.5017], ["O", 0.9923, 0.6597, 0.8533], ["Si", 0.8877, 0.9412, 0.6379], ["O", 0.1653, 0.2209, 0.4437], ["Si", 0.9558, 0.6434, 0.4915], ["O", 0.1099, 0.3165, 0.3581], ["Si", 0.4144, 0.5368, 0.6503], ["Si", 0.3453, 0.4003, 0.5551], ["O", 0.4834, 0.1603, 0.5886], ["O", 0.5958, 0.0416, 0.4527], ["O", 0.3317, 0.512, 0.7879], ["Si", 0.2683, 0.4919, 0.8422], ["O", 0.5302, 0.4725, 0.7426], ["O", 0.1374, 0.5592, 0.3076], ["O", 0.9271, 0.2601, 0.4364], ["Sc", 0.701, 0.9086, 0.4342], ["Si", 0.8422, 0.6612, 0.3281], ["O", 0.166, 0.0325, 0.3849], ["O", 0.8481, 0.8115, 0.601], ["O", 0.041, 0.7064, 0.6983], ["O", 0.2249, 0.0414, 0.8147], ["O", 0.3119, 0.4531, 0.6957], ["Si", 0.0919, 0.8611, 0.673], ["Si", 0.9981, 0.1634, 0.4552], ["O", 0.866, 0.6896, 0.4577], ["Si", 0.8671, 0.627, 0.8166], ["Si", 0.3394, 0.8856, 0.365], ["Sc", 0.2716, 0.9353, 0.7672], ["O", 0.9029, 0.4793, 0.4782], ["Si", 0.2905, 0.8032, 0.4745], ["Si", 0.621, 0.8203, 0.692], ["O", 0.7151, 0.5377, 0.8426], ["O", 0.4571, 0.1451, 0.7745], ["O", 0.9277, 0.6722, 0.5461], ["Sc", 0.9086, 0.1754, 0.3465], ["O", 0.1396, 0.5246, 0.8442], ["Si", 0.6117, 0.1097, 0.399], ["H", 0.8813, 0.8111, 0.2026], ["H", 0.7069, 0.8888, 0.2564], ["H", 0.0003, 0.0601, 0.1822], ["H", 0.4593, 0.7343, 0.2461], ["H", 0.4829, 0.6628, 0.8584], ["H", 0.7088, 0.366, 0.9266], ["H", 0.3078, 0.7415, 0.9051], ["H", 0.1108, 0.2667, 0.856]]}, "structure_after_r2scan": {"lattice_angstrom": [[10.97, 0.0, 0.0], [-5.485, 9.5, 0.0], [0.0, 0.0, 27.87]], "sites_fractional": [["W", 0.1682, 0.7135, 0.0605], ["S", 0.8348, 0.3803, 0.0044], ["S", 0.835, 0.3808, 0.1168], ["W", 0.3348, 0.0464, 0.0609], ["S", 0.002, 0.7138, 0.004], ["S", 0.0018, 0.7141, 0.1167], ["W", 0.1683, 0.2135, 0.0607], ["S", 0.8347, 0.8799, 0.0038], ["S", 0.8343, 0.881, 0.1158], ["W", 0.3348, 0.5471, 0.0607], ["S", 0.0026, 0.2143, 0.004], ["S", 0.0009, 0.213, 0.1167], ["W", 0.5015, 0.8801, 0.0607], ["S", 0.1686, 0.5471, 0.0041], ["S", 0.168, 0.5469, 0.117], ["W", 0.5014, 0.3799, 0.0608], ["S", 0.169, 0.0473, 0.0042], ["S", 0.1686, 0.0466, 0.1166], ["W", 0.6678, 0.7132, 0.0604], ["S", 0.3351, 0.3803, 0.0045], ["S", 0.3345, 0.3807, 0.1175], ["W", 0.8347, 0.0473, 0.0599], ["S", 0.501, 0.7134, 0.0042], ["S", 0.5018, 0.7136, 0.117], ["W", 0.6677, 0.2134, 0.0607], ["S", 0.3351, 0.8803, 0.0044], ["S", 0.3348, 0.8795, 0.1171], ["W", 0.835, 0.5476, 0.0605], ["S", 0.4998, 0.2121, 0.005], ["S", 0.5015, 0.2133, 0.1173], ["W", 0.0019, 0.8804, 0.0602], ["S", 0.6675, 0.5468, 0.0043], ["S", 0.6681, 0.5465, 0.1164], ["W", 0.0019, 0.3805, 0.0605], ["S", 0.6672, 0.047, 0.0041], ["S", 0.6687, 0.047, 0.1167], ["O", 0.3575, 0.6539, 0.2467], ["O", 0.7087, 0.0503, 0.3725], ["O", 0.9714, 0.0724, 0.6036], ["Si", 0.3499, 0.1897, 0.8016], ["O", 0.35, 0.5075, 0.3151], ["Si", 0.6461, 0.1684, 0.5943], ["O", 0.6146, 0.7775, 0.8071], ["O", 0.8037, 0.9749, 0.7711], ["O", 0.1326, 0.4584, 0.4695], ["Si", 0.6795, 0.6651, 0.2417], ["O", 0.5366, 0.5259, 0.2254], ["Si", 0.9862, 0.8095, 0.5738], ["O", 0.5575, 0.8859, 0.7274], ["O", 0.9098, 0.0238, 0.4188], ["O", 0.4541, 0.3043, 0.8408], ["O", 0.6687, 0.7173, 0.4155], ["O", 0.8831, 0.4145, 0.6888], ["O", 0.2891, 0.2559, 0.7632], ["O", 0.2121, 0.2271, 0.5578], ["Si", 0.7565, 0.8054, 0.7744], ["O", 0.2308, 0.751, 0.8949], ["Si", 0.5778, 0.974, 0.5071], ["O", 0.1016, 0.8381, 0.6154], ["O", 0.587, 0.0171, 0.8095], ["Si", 0.2991, 0.5248, 0.4632], ["O", 0.3964, 0.6034, 0.873], ["O", 0.9762, 0.915, 0.6783], ["O", 0.6462, 0.8775, 0.4978], ["O", 0.9288, 0.5791, 0.3079], ["O", 0.2132, 0.8574, 0.3315], ["O", 0.6869, 0.7412, 0.7222], ["Si", 0.7277, 0.6141, 0.426], ["O", 0.7026, 0.1603, 0.6471], ["O", 0.2317, 0.9603, 0.701], ["O", 0.1539, 0.0367, 0.2908], ["Si", 0.5608, 0.3007, 0.4472], ["O", 0.8847, 0.5398, 0.7688], ["O", 0.7175, 0.3379, 0.5796], ["Si", 0.9029, 0.5611, 0.7109], ["O", 0.9373, 0.0817, 0.2898], ["Si", 0.1496, 0.674, 0.8455], ["O", 0.2247, 0.7576, 0.7973], ["Si", 0.616, 0.1681, 0.7878], ["O", 0.8834, 0.3204, 0.3213], ["Si", 0.9926, 0.4252, 0.4405], ["O", 0.3904, 0.7694, 0.3365], ["O", 0.6228, 0.3548, 0.9136], ["Si", 0.2785, 0.4024, 0.3633], ["O", 0.4812, 0.6944, 0.6586], ["O", 0.7142, 0.1963, 0.7416], ["O", 0.7235, 0.6426, 0.2946], ["O", 0.3936, 0.1908, 0.4399], ["O", 0.1334, 0.7305, 0.4855], ["O", 0.3366, 0.5111, 0.4081], ["Sc", 0.3414, 0.4456, 0.2391], ["Si", 0.0705, 0.0995, 0.2603], ["O", 0.3518, 0.4544, 0.5021], ["O", 0.4066, 0.9126, 0.5107], ["Si", 0.2652, 0.1773, 0.4085], ["O", 0.7755, 0.5706, 0.3773], ["O", 0.3327, 0.4805, 0.5971], ["O", 0.6054, 0.3111, 0.6878], ["Si", 0.3073, 0.6315, 0.304], ["O", 0.34, 0.2962, 0.3665], ["O", 0.5357, 0.4887, 0.6475], ["O", 0.3063, 0.8335, 0.4178], ["Si", 0.7297, 0.2715, 0.6898], ["O", 0.0099, 0.9964, 0.2125], ["Si", 0.0533, 0.0964, 0.5525], ["O", 0.2102, 0.3289, 0.8593], ["Si", 0.5626, 0.2932, 0.5551], ["Si", 0.6174, 0.3707, 0.8565], ["O", 0.6353, 0.7899, 0.245], ["O", 0.4701, 0.0354, 0.3642], ["O", 0.3607, 0.6872, 0.4756], ["O", 0.9771, 0.1341, 0.5096], ["O", 0.9562, 0.8194, 0.3388], ["Si", 0.6104, 0.461, 0.6921], ["O", 0.6502, 0.2656, 0.4078], ["Si", 0.3621, 0.4181, 0.7459], ["Si", 0.9864, 0.4822, 0.3315], ["O", 0.8657, 0.7626, 0.7943], ["Si", 0.1207, 0.9352, 0.3363], ["O", 0.0526, 0.9504, 0.5397], ["O", 0.6044, 0.4637, 0.4468], ["O", 0.774, 0.5782, 0.6915], ["O", 0.8087, 0.709, 0.2048], ["O", 0.1865, 0.2588, 0.2439], ["O", 0.7386, 0.9203, 0.6544], ["Si", 0.6347, 0.9224, 0.7803], ["O", 0.6824, 0.2842, 0.8289], ["O", 0.489, 0.3857, 0.5586], ["O", 0.66, 0.0706, 0.5538], ["O", 0.0182, 0.5076, 0.3899], ["O", 0.5858, 0.2621, 0.5004], ["O", 0.9928, 0.6575, 0.8507], ["Si", 0.8819, 0.929, 0.6353], ["O", 0.1665, 0.215, 0.4423], ["Si", 0.9627, 0.6391, 0.4909], ["O", 0.114, 0.3141, 0.3577], ["Si", 0.4106, 0.5263, 0.6484], ["Si", 0.3424, 0.3856, 0.5537], ["O", 0.486, 0.1457, 0.5869], ["O", 0.6017, 0.0394, 0.4511], ["O", 0.3315, 0.5055, 0.7856], ["Si", 0.2679, 0.4884, 0.8398], ["O", 0.5288, 0.4633, 0.7408], ["O", 0.1414, 0.5529, 0.3049], ["O", 0.9277, 0.2551, 0.434], ["Sc", 0.7035, 0.9033, 0.4297], ["Si", 0.8464, 0.6538, 0.3289], ["O", 0.1707, 0.0235, 0.3859], ["O", 0.8471, 0.7985, 0.5993], ["O", 0.0417, 0.7046, 0.6975], ["O", 0.2321, 0.0334, 0.8139], ["O", 0.3097, 0.4404, 0.6937], ["Si", 0.0908, 0.8595, 0.6727], ["Si", 0.9993, 0.1581, 0.4522], ["O", 0.8684, 0.6869, 0.4602], ["Si", 0.8668, 0.622, 0.814], ["Si", 0.3438, 0.8747, 0.3628], ["Sc", 0.2797, 0.9317, 0.7654], ["O", 0.9093, 0.4759, 0.4761], ["Si", 0.2977, 0.7924, 0.4737], ["Si", 0.6139, 0.8104, 0.6889], ["O", 0.7151, 0.5325, 0.8398], ["O", 0.4625, 0.1461, 0.7725], ["O", 0.9396, 0.6639, 0.5465], ["Sc", 0.9118, 0.1703, 0.3468], ["O", 0.1378, 0.5192, 0.842], ["Si", 0.6118, 0.1046, 0.3972], ["H", 0.8889, 0.8042, 0.2082], ["H", 0.7042, 0.8799, 0.2583], ["H", 0.9693, 0.0291, 0.1887], ["H", 0.4601, 0.7232, 0.2421], ["H", 0.4828, 0.6613, 0.8552], ["H", 0.714, 0.3959, 0.9286], ["H", 0.3087, 0.7365, 0.9021], ["H", 0.1101, 0.2709, 0.8628]]}, "definitions": "The barrier for holes is the channel's valence edge less the insulator's, and that for electrons is the insulator's conduction edge less the channel's. By our own rule, the glass's valence edge passes over one filled level for every 20 anions, which in oxides usually puts it 0.2 to 0.7 eV under the highest, and with nitrogen can put it further. Its conduction edge passes over up to as many empty levels that are spread over fewer than ten atoms.", "notes_on_the_results": {"caveats": ["The barriers rest on the dipoles of the film's faces, which the potential and the assumed amount of hydrogen set, and the standard errors leave that out. The potential feels no long-range field, and nothing keeps a film unpolarised. So a stack's barriers are for the film's middle, between faces whose own can differ by up to 1 eV in the stacks that count. An insulator that is grown on a sheet may meet it quite differently, and its screening of the sheet's gap isn't included."]}, "run_times": ["r²SCAN and HSE06 on the channel in our DFT code, 2 runs (3 to 12 atoms): 22 to 28 s each on 16 vCPUs (AMD EPYC, Intel Xeon).", "melt, quench and vibrations of the glass with PET-MAD, 6 runs (115 atoms): 929 to 3,135 s each on 4 vCPUs (AMD EPYC, Intel Xeon).", "r²SCAN relaxation of the glass in our DFT code, 6 runs (115 atoms): 183 to 496 s each on 16 vCPUs (AMD EPYC, Intel Xeon).", "levels of the glass in our DFT code, once with HSE06 and twice with dielectric-dependent PBE0, 6 runs (115 atoms): 244 to 432 s each on 16 vCPUs (AMD EPYC, Intel Xeon).", "melt and quench of the film with PET-MAD, 16 runs (139 atoms): 1,006 to 2,471 s each on 4 vCPUs (AMD EPYC, Intel Xeon).", "relaxation of the sheet on the film with PET-MAD and D3, 16 runs (175 atoms): 314 to 818 s each on 4 vCPUs (AMD EPYC, Intel Xeon).", "r²SCAN+rVV10 relaxation of the stack in our DFT code, 16 runs (175 atoms): 59 to 220 s each on 16 vCPUs (AMD EPYC, Intel Xeon)."]}